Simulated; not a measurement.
{"subject": "Diffusion of one Pd adatom on Rh(111)", "series": ["Adatoms on Rh(111), in which the adatom changes", "Pd adatoms on metals' close-packed faces, in which the substrate's metal changes"], "substrate": "The cell has Rh₆₄ and one adatom, in 10.69 × 10.69 Å at 60°, and is 22.1 Å high. It was cut from the fcc crystal (a = 3.780 Å in PBEsol), with close-packed rows along x, and its lowest 32 atoms are held. The clean slab was relaxed in each semilocal method, also from one random shake, which found nothing lower by over 0.02 eV. No other reconstruction was tried, whatever the real face does.", "method": {"PBEsol": "Plane-wave PAW in the DFT code, with a cutoff of 420 eV (the middle of a smooth one), 3 × 3 k-points centred on Γ, Gaussian smearing of 0.15 eV extrapolated to zero, and a dipole correction. Sites and saddles were run without spin, unless a test of each found a lower magnetic state. Each site and saddle is converged to 0.03 eV/Å on DFT's own forces, and each saddle's DFT curvature along its path is negative or nearly zero, unless a doubt says otherwise. Forces had an SCF tolerance of 1e-6 eV an atom, which is looser than the default. Each energy had the default, and the program's search for lower electronic states. In a magnetic slab that search keeps the order of the slab's moments.", "r²SCAN+rVV10": "Converged in the same way at its own lattice constant (+0.2%), with a cutoff of 450 eV. Its points began at PBEsol's, and it had no search of its own for other sites or paths.", "RPBE": "Converged in the same way at its own lattice constant (+1.9%), with a cutoff of 420 eV. Its points began at PBEsol's, and it had no search of its own for other sites or paths.", "search": "The learned potential PET-MAD-S v1.6.0, corrected to this case's 10 PBEsol points, proposed the structures. From 6 unlike places it found 2 sites and traced 2 paths between sites, and 4 exchanges with one surface atom, of which DFT followed the lowest if it came within about 0.6 eV of the hops. Every energy here is DFT's, but which sites a saddle joins, and the stability of each point in other directions, rest on that corrected potential. An exchange that DFT didn't follow can still end far below the adatom's lowest site.", "left_out": "The energies have no zero-point or thermal part, and no spin–orbit coupling. The cell is neutral, and the surface has no defects but those named."}, "known_errors": ["Against 87 measured barriers on flat faces, mostly of metals, r²SCAN+rVV10's median error is 26% (0.08 eV), more often too high than too low, which misses our mark of 20%. Between cases that share an adatom or a substrate and differ by over 0.1 eV, it has the right order in 169 of 186 pairs, with a mean error of 47% of the mean difference. The measurements have errors too, and those of different laboratories sometimes differ severalfold. On the 67 that all three have, the median errors are 25% in r²SCAN+rVV10, 26% in PBEsol and 19% in RPBE.", "Against 26 measured adsorption energies of metal atoms, nearly all on metals, r²SCAN+rVV10's median error is 26% (0.53 eV; always guessing the measured median gives 15%), and it binds too strongly in 21. That misses our mark of 10%.", "A harder search from other starts, begun on another potential, was made for 24 random cases of this sort. It changed none of 31 barriers by over 0.03 eV, and 2 more had a value in only one of the searches. Rearranged structures are only met by chance, and it met one over 0.1 eV below the usual search's lowest in 1 of those cases. In one its lowest site was 1.6 eV (20%) higher.", "In 15 random cases on flat metals, two more layers with a finer k-mesh and more vacuum changed barriers by a mean of 0.01 eV (2% of their mean size) and at most 0.03 eV, and adsorption energies by a mean of 0.04 eV (1% or less of their mean size) and at most 0.14 eV. In 1 case the larger cell gave no barrier. In one more the two cells' lowest sites were unlike structures, 2.8 eV apart.", "In 11 random cases on flat metals, a wider cell changed barriers by a mean of 0.01 eV (3% of their mean size) and at most 0.07 eV, and adsorption energies by a mean of 0.04 eV (1% of their mean size) and at most 0.11 eV. In one more the two cells' lowest sites were unlike structures, 1.1 eV apart."], "meanings": "An adsorption energy is from the clean slab and the free atom, and is negative where the atom binds. A barrier for hopping is the highest saddle on the lowest route that was found from the adatom's lowest site to a copy of it, less that site's energy. A structure counts as rearranged, and not as a site, if an atom of the slab has left its place, or if the adatom lies over 2 Å below where it would touch the slab from above (by covalent radii).", "doubts": ["Some of these results are doubtful; see the notes after them."], "energies_eV": {"barrier for hopping, in the easiest direction": {"PBEsol": 0.131, "r²SCAN+rVV10": 0.132, "RPBE": 0.11}, "adsorption energy": {"PBEsol": -3.717, "r²SCAN+rVV10": -3.708, "RPBE": -2.685}}, "agreement_between_methods": ["The barrier for hopping spans 0.022 eV among these 3 methods, or 18% of their mean size.", "The adsorption energy spans 1.032 eV among these 3 methods, or 31% of their mean size.", "They agree on the sign of each energy that more than one of them gives."], "rates_per_second": {"about": "At 25, 100, 250 and 400 °C, for crossing one copy of that saddle from the site that its barrier counts from, by transition-state theory with no tunnelling or recrossing. Every method takes PBEsol's prefactors, which treat the adatom alone, on a held slab, as a quantum harmonic oscillator. The prefactors haven't been checked against measurements, and an error of 0.1 eV in a barrier changes a rate 49-fold at 25 °C and 5.6-fold at 400 °C.", "hopping, in the easiest direction": {"prefactor": "1.7e12, 1.7e12, 1.6e12, 1.6e12 (from vibrations of 2.2, 2.2 and 5.2 THz at the site, and 2.8 and 5.2 THz across the saddle)", "note": "The barrier is under 3 kT from 250 °C in PBEsol, r²SCAN+rVV10 and RPBE. The motion is then no longer by separate hops, and the rate is only a scale.", "PBEsol": "1.0e10, 2.8e10, 9.0e10, 1.7e11", "r²SCAN+rVV10": "9.7e9, 2.7e10, 8.8e10, 1.7e11", "RPBE": "2.3e10, 5.4e10, 1.4e11, 2.5e11", "fastest_over_slowest": "2.4, 2, 1.6, 1.5"}}, "routes_in_PBEsol": {"barrier for hopping, in the easiest direction": "Routes of this height span the whole plane. On the corrected potential one of them has 2 moves, of 1.5 and 1.5 Å, and advances by (-2.7, 0.0) Å."}, "sites_and_saddles_in_PBEsol": {"lowest site": {"place": "an fcc hollow (above no atom of the second layer)", "nearest_neighbours_A": "3 Rh at 2.56", "height_over_the_clean_slab's_outermost_atom_A": 2.04, "most_displaced_atom_of_the_slab": "Rh, by 0.02 Å", "adatom's_Bader_charge_e": -0.02, "adatom's_Hirshfeld_moment_muB": 0.0, "change_in_the_work_function_eV": -0.38, "atoms_around_the_adatom_A": "Pd 0.00 0.00 0.00; Rh 0.00 1.56 -2.03; Rh 1.36 -0.78 -2.03; Rh -1.36 -0.78 -2.03; Rh 2.67 1.54 -2.02; Rh -2.68 1.54 -2.02; Rh 0.00 -3.09 -2.02"}, "saddle of the hop": {"energy_over_the_lowest_site_eV": 0.131, "place": "a bridge", "nearest_neighbours_A": "2 Rh at 2.49", "height_over_the_clean_slab's_outermost_atom_A": 2.04, "most_displaced_atom_of_the_slab": "Rh, by 0.07 Å", "adatom's_Bader_charge_e": -0.02, "adatom's_Hirshfeld_moment_muB": 0.0, "change_in_the_work_function_eV": -0.36, "adatom's_rough_share_of_the_motion_along_the_path": 0.99, "atoms_around_the_adatom_A": "Pd 0.00 0.00 0.00; Rh 0.73 1.19 -2.07; Rh -0.66 -1.23 -2.07; Rh -1.94 1.12 -1.99; Rh 2.01 -1.16 -2.00; Rh -0.64 3.47 -2.04; Rh -3.32 -1.18 -2.04; Rh 3.38 1.14 -2.04; Rh 0.70 -3.50 -2.04"}, "other site 1": {"energy_over_the_lowest_site_eV": 0.037, "place": "an hcp hollow (above an atom of the second layer)", "nearest_neighbours_A": "3 Rh at 2.56", "height_over_the_clean_slab's_outermost_atom_A": 2.04, "most_displaced_atom_of_the_slab": "Rh, by 0.03 Å", "adatom's_Bader_charge_e": -0.02, "adatom's_Hirshfeld_moment_muB": 0.0, "change_in_the_work_function_eV": -0.38, "atoms_around_the_adatom_A": "Pd 0.00 0.00 0.00; Rh 0.00 -1.57 -2.03; Rh -1.36 0.78 -2.03; Rh 1.36 0.78 -2.03; Rh -2.68 -1.55 -2.03; Rh 0.00 3.09 -2.03; Rh 2.68 -1.55 -2.03; Rh 0.00 0.00 -4.19"}}, "clean_surface": {"work_function_eV": {"PBEsol": 5.29, "r²SCAN+rVV10": 5.21, "RPBE": 4.95}, "top_layer's_d_band_centre_from_the_Fermi_level_eV": {"PBEsol": {"Rh": -1.87}}, "largest_Hirshfeld_moment_of_an_atom_muB": {"PBEsol": 0.0, "r²SCAN+rVV10": 0.5, "RPBE": 0.0}}, "free_atom": {"moment_muB": {"PBEsol": 0.0, "r²SCAN+rVV10": 0.0, "RPBE": 0.0}}, "notes_on_the_results": {"doubts": ["The clean slab is magnetic in r²SCAN+rVV10 (up to 0.50 μB on an atom), but not in PBEsol and RPBE. That magnetism may be an error of the functional, which its values then carry."]}, "run_times": ["r²SCAN+rVV10 relaxation of a bulk metal in the DFT code (1 atoms): 9 s on 8 vCPUs (AMD EPYC).", "r²SCAN+rVV10 relaxation of a clean slab (64 atoms): 1,197 s on 16 vCPUs (AMD EPYC).", "PBEsol relaxation of a bulk metal in the DFT code (1 atoms): 8 s on 8 vCPUs (AMD EPYC).", "PBEsol relaxation of a clean slab, 2 runs (64 atoms): 31 to 162 s each on 16 vCPUs (AMD EPYC).", "search for sites and paths on the learned potential PET-MAD-S v1.6.0 (65 atoms): 203 s on 8 vCPUs (AMD EPYC).", "PBEsol single points that steer the search in the DFT code, 3 runs (65 atoms): 11 to 13 s each on one H100.", "search for sites and paths on the learned potential PET-MAD-S v1.6.0, corrected to the DFT points so far, 2 runs (65 atoms): 291 to 334 s each on 8 vCPUs (AMD EPYC).", "PBEsol points that settle a minimum, and its search for lower states, in the DFT code, 2 runs (65 atoms): 29 to 32 s each on one H100.", "PBEsol points that settle a saddle, and its search for lower states, in the DFT code (65 atoms): 31 s on one H100.", "PBEsol single point of a clean slab, with the search for lower states, in the DFT code (64 atoms): 168 s on 16 vCPUs (AMD EPYC).", "PBEsol states of a free atom in the DFT code (1 atoms): 14 s on 8 vCPUs (AMD EPYC).", "PBEsol single points for the adatom's vibrations in the DFT code, 2 runs (65 atoms): 17 to 22 s each on one H100.", "r²SCAN+rVV10 single point of a clean slab, with the search for lower states, in the DFT code (64 atoms): 282 s on 16 vCPUs (AMD EPYC).", "r²SCAN+rVV10 states of a free atom in the DFT code (1 atoms): 108 s on 8 vCPUs (AMD EPYC).", "r²SCAN+rVV10 points that settle a minimum, and its search for lower states, in the DFT code, 2 runs (65 atoms): 33 to 47 s each on one H100.", "r²SCAN+rVV10 points that settle a saddle, and its search for lower states, in the DFT code (65 atoms): 39 s on one H100.", "RPBE relaxation of a bulk metal in the DFT code (1 atoms): 8 s on 8 vCPUs (AMD EPYC).", "RPBE relaxation of a clean slab, 2 runs (64 atoms): 42 to 255 s each on 16 vCPUs (AMD EPYC).", "RPBE single point of a clean slab, with the search for lower states, in the DFT code (64 atoms): 211 s on 16 vCPUs (AMD EPYC).", "RPBE states of a free atom in the DFT code (1 atoms): 18 s on 8 vCPUs (AMD EPYC).", "RPBE points that settle a minimum, and its search for lower states, in the DFT code, 2 runs (65 atoms): 35 to 72 s each on one H100.", "RPBE points that settle a saddle, and its search for lower states, in the DFT code (65 atoms): 60 s on one H100."]}